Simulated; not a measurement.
{"formula": "Sr3Al3Ge2SbO14", "space_group": "P321", "property": "point defect", "of": {"defect": "Si on Sb's site"}, "method": {"name": "HSE06 supercell at one k-point, with the atoms held where r²SCAN left them after a search in PBEsol, and corrected for its size", "program": "VASP 6.6.1, with our DFT code for the band gap and the permittivities, and pydefect 0.10.1 for the correction", "known_error": "Only two deep acceptors' levels were checked, which were 0.06 and 0.13 eV deeper than measured; it binds localised holes less deeply than our study in r²SCAN, by up to 2 eV in the widest gaps."}, "notes": ["Charges from +3 to −1 were calculated, in a supercell of 69 atoms whose images lie 9.7 Å apart. There, at one mean-value k-point, away from Γ, VASP relaxed 17 defect structures with PBEsol, and then, with r²SCAN, the best at each charge that the defect held. A relaxation stops, often at its first step in the second functional, once it is predicted to gain under 4 meV more in the first or 8 meV in the second, and that gain is counted. One that runs out of steps may have up to 50 meV left. The size correction (after Kumagai and Oba) uses a static permittivity of 9.5 to 12.5 by axis.", "VASP then ran HSE06 on four of the defect's structures and on the perfect cell, with the atoms held. Those are the states that were stable in r²SCAN or might become so, and the hybrid hasn't tested any other charge. The valence-band top is the perfect cell's highest level, moved by r²SCAN's step from its k-point to the true top, and the gap of 5.5 eV is HSE06's by our DFT code. These values leave out spin–orbit coupling, which hardly changes the ground state's gap.", "Each charge's spin was chosen at a k-point that splits degenerate levels, and in PBEsol unless another came close there, so a higher one may be the true one. Only the nearest neighbours are listed, so longer bonds may be left out.", "The remaining notes are on the crystal's structure and ground state.", "The gap in r²SCAN is typically 20 to 30% too narrow, by our tests."], "caution": "Some of these results are doubtful; see the notes after them.", "values": {"host_band_gap_eV": 5.47, "stable_charges": null, "transition_levels": [{"charges": "+2/+1", "above_valence_band_eV": null, "below_conduction_band_eV": null}, {"charges": "+1/0", "above_valence_band_eV": 0.5, "below_conduction_band_eV": 4.97}, {"charges": "0/-1", "above_valence_band_eV": 1.61, "below_conduction_band_eV": 3.86}]}, "structure": {"cell": {"a": 8.311, "c": 5.051}, "sites": [["Sr", "3e", 0.4259, 0, 0], ["Al", "3f", 0.7512, 0, 0.5], ["Ge", "2d", "1/3", "2/3", 0.4771], ["Sb", "1a", 0, 0, 0], ["O", "2d", "1/3", "2/3", 0.8167], ["O", "6g", 0.0968, 0.2195, 0.7633], ["O", "6g", 0.1586, 0.6998, 0.334]], "relaxed_in": "r²SCAN", "starting_structure": "a calculated one from the Materials Cloud three-dimensional crystals database, as copied in the data set Massive Atomic Diversity"}, "ground_state": {"method": "r²SCAN", "program": "our DFT code", "energy_above_hull_meV_per_atom": 0, "magnetic_order": "none"}, "notes_on_the_results": {"notes": ["The study in r²SCAN has these doubts. At a charge of +2, but for the move of the valence-band top to HSE06's, holes are bound hardly more deeply than in the perfect crystal, if at all, and may lie on the host. So that charge isn't counted. By this method a hole also traps itself in the perfect crystal, by 0.85 eV, so no more than the rest of its depth binds it to the defect. Whether a charge more positive than 0 is stable isn't known, since that turns on an energy that this method can't give. The hybrid ran only on its structures, so a level beside a charge of +2 isn't settled here either.", "As the Fermi level rises through the gap, the defect's charge seems to go from +2 to +1, then 0, then −1. (+2/+1) isn't settled, and came out 0.50 eV above the valence-band top and 4.97 eV below the conduction-band bottom. (+1/0) lies 0.50 eV above the valence-band top and 4.97 eV below the conduction-band bottom. (0/−1) lies 1.61 eV above the valence-band top and 3.86 eV below the conduction-band bottom.", "Counting from the valence-band top, the study from r²SCAN's energies, in the same gap, has (+2/0) unsettled at 0.61 eV; (0/−1) at 2.26 eV. That study's energy at a charge of 0 isn't plain r²SCAN's, whose self-interaction tends to spread a carrier. The trapped hole's energy is taken from its orbital, as calculated in the same structure without that carrier. Not all of that study's levels are settled.", "At a charge of −1, it has 6 O at 1.82 Å, where Sb had 6 O at 1.98 Å. At a charge of 0, with one unpaired electron and 91% of the atoms' spin on two O, it has 6 O at 1.76 to 1.89 Å, where Sb had 6 O at 1.98 Å. At a charge of +1, with two unpaired electrons and 75% of the atoms' spin on four O, it has 6 O at 1.78 Å, where Sb had 6 O at 1.98 Å. At a charge of +2, with three unpaired electrons and 89% of the atoms' spin on six O, it has 6 O at 1.77 Å, where Sb had 6 O at 1.98 Å.", "At a charge of +1, HSE06 leaves a force of 1.1 eV/Å, net of any in the perfect cell, on an atom, so that state might gain up to some tenths of an eV by relaxing. With self-interaction taken out, the study in r²SCAN traps a hole 2.26 eV from the valence-band top, at a charge of 0. Methods can differ by half an eV or more on such a carrier, even on one structure.", "In the study in r²SCAN, the last hole at a charge of +1 is bound hardly more deeply, if at all, than one that traps itself in the perfect crystal, which gains 0.85 eV with its self-interaction avoided. So it may belong or pass to the host, and that charge may not be stable. HSE06 often makes so wide a gap too narrow, by a few tenths of an eV or, in the widest, by over 2 eV, so levels may lie further from one edge or both than is given, and one just inside the true gap may be missed."]}, "run_times": {"this_property": ["Our DFT code, r²SCAN single point (23 atoms, 36 k-points): 21 s on 4 vCPUs (Intel Xeon Platinum 8259CL).", "Our DFT code, HSE06 single point with band energies (23 atoms, 36 k-points, bands at 2 k-points): 74 s on 16 vCPUs (AMD EPYC).", "Our DFT code, r²SCAN single point with band energies (23 atoms, 72 k-points, bands at 4 k-points): 18 s on 4 vCPUs (AMD EPYC).", "Our DFT code, r²SCAN DFPT Γ-point phonons, permittivity and Born charges with their ground state (23 atoms, 36 k-points, further k-points of its own for the field's response): 71 s on 16 vCPUs (AMD EPYC).", "pydefect, finite-size charge corrections, 29 runs: 2 to 5 s each on 4 vCPUs, summing to 82 s.", "Its runs, timed or not, include those on the perfect crystal, and the semilocal search for the defect's structures."]}}